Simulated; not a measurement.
{"formula": "K2AgF4", "space_group": "P2_1/c", "property": "a calculation that gave no result", "of": {"calculation": "magnetocrystalline anisotropy", "settings": {"functional": "r2SCAN", "self-consistent": false}}, "method": {"name": "magnetocrystalline anisotropy, for the crystal as relaxed in r²SCAN", "program": "dft"}, "notes": ["The remaining notes are on the crystal's structure and ground state.", "r²SCAN can choose the wrong magnetic order, or give one to a crystal that really has none."], "caution": "The crystal's structure or ground state is in some doubt; see the notes after the results.", "structure": {"cell": {"a": 3.75, "b": 10.12, "c": 6.388, "beta": 91.57}, "sites": [["K", "4e", 0.4829, 0.1822, 0.5827], ["Ag", "2a", 0, 0, 0], ["F", "4e", 0.0136, 0.6904, 0.6271], ["F", "4e", 0.4072, 0.0536, 0.2198]], "relaxed_in": "r²SCAN", "starting_structure": "a calculated one from the Materials Project"}, "ground_state": {"method": "r²SCAN", "program": "dft", "energy_above_hull_meV_per_atom": 0, "magnetic_order": "ferromagnetic", "kind_of_order_is_decided_in_this_method": false}, "notes_on_the_results": {"notes": ["The anisotropy is not settled, since second variation couldn't be solved, and self-consistent runs alone aren't made for an order of so low a symmetry. The finest k-mesh has 48 points, with a smearing of 0.05 eV.", "The remaining notes are on the crystal's structure and ground state.", "The magnetic order is undecided, since the lowest states are too close to rank with confidence.", "The gap depends on the order: in r²SCAN and on the same k-points, another state, with opposed spins and no net moment, has a gap that is 0.06 eV wider.", "Without a U, the gap in r²SCAN of a compound with moments on an open d shell can be several times too narrow."]}, "run_times": {"this_calculation": ["r²SCAN single point with force-theorem magnetic anisotropy, stopped by an error (14 atoms, 48 k-points, spin-polarised): 24 s on 16 vCPUs (AMD EPYC).", "r²SCAN single point (14 atoms, 48 k-points, spin-polarised): 34 s on 4 vCPUs (AMD EPYC).", "pymatgen, Ewald sums of magnetic dipoles: 1 s on 4 vCPUs (Intel Xeon).", "Together these used 8.7 vCPU-minutes."]}}